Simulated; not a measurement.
{"material": "amorphous Ni₅₂W₃₆N₁₂", "family": "amorphous metals", "design": {"base": "Ni", "second": "W", "second_percent": 36, "third": "N", "third_percent": 12, "fourth": null, "fourth_percent": 0}, "nominal_atomic_percent": {"N": 12.0, "Ni": 52.0, "W": 36.0}, "method": "One cell of this glass, which learned potentials quenched from the melt and DFT then relaxed. One cell's values scatter about the glass's. Where there is nitrogen, springs keep its atoms from pairing while a cell is hot, so a real melt might lose that nitrogen as gas. So fast a quench leaves more disorder than a real glass has, and the composition may really crystallise or unmix. VASP then calculated the cells in r²SCAN at one k-point, without spin. A cell counts as relaxed if no force is over 0.15 eV/Å. For the moduli, our DFT code relaxed the atoms of this cell further, to a tolerance of 0.01 eV/Å, in r²SCAN at one k-point, at VASP's volume and with spin treated as in VASP. No atom moved by more than 0.03 Å. Our DFT code then relaxed the atoms again under each of six strains, at ±1%. A cell gives no moduli if an atom then moves by over 0.15 Å. One k-point is coarse for a metal, so a finer mesh could move the moduli either way. The moduli are Voigt's averages, an upper bound. Neighbours are counted within the mean of their solid-angle shells (but within 0.4 Å of the sum of their covalent radii for a pair with N), and their means are over the atoms. The mean bond length averages each kind of bond's median. The formation energy is from the elements' crystals and molecules, whose runs had their own cutoff and k-meshes, with no correction.", "check_against_measurements": {"summary": "Against measurements on amorphous metals, this method's mean error, and its root-mean-square error in a change, were: density 3% high and 9% (31 cases); Young's modulus 9% low and 17% (58 cases, and 2 with no value). Over amorphous materials of all sorts, they were 1% high and 2% for 50 bond lengths, and 1% high and 13% for 53 coordination numbers. No formation energy or thermal conductivity was compared. Magnetisations were compared almost only for alloys rich in Fe, Co and Ni. The spins start parallel, so a dilute alloy can keep a moment here and really be no ferromagnet, as Co₄₅Y₅₅ did, with 0.12 T. Moduli for which DFT relaxed the atoms under strain, as here, weren't compared with measurements. In those that were, a learned potential proposed how the atoms shift, which relaxes them less fully, and so gives stiffer values. So this record's method is probably further below measured moduli, on average, than that comparison shows.", "properties": {"density": {"bar": "missed, with an error in a change of 9%, against a bar of 5.5% and 80% for predicting no change", "least_change_taken_as_resolved": "10%"}, "Young's modulus": {"bar": "unchecked", "least_change_taken_as_resolved": "22%"}}}, "atoms_in_the_cell": {"N": 12, "Ni": 52, "W": 36}, "density_g_per_cm3": 13.288, "youngs_modulus_gpa": 146.724, "mean_coordination": 10.8, "mean_bond_length_angstrom": 2.563, "formation_energy_ev_per_atom": 0.118, "bulk_modulus_gpa": 241.177, "shear_modulus_gpa": 52.454, "failures": [], "structure_from_the_learned_potential": {"cubic_cell_side_angstrom": 10.71, "positions_angstrom": {"N": [[8.017, 6.376, 6.995], [10.411, 4.803, 2.242], [4.087, 9.528, 10.226], [2.409, 5.627, 2.441], [0.237, 2.109, 1.968], [2.426, 0.669, 8.554], [4.473, 4.426, 5.296], [2.345, 3.161, 3.78], [0.685, 0.161, 10.655], [9.991, 2.2, 4.804], [5.655, 6.887, 5.726], [5.836, 10.527, 7.413]], "Ni": [[5.491, 3.002, 4.493], [1.821, 7.831, 4.103], [8.05, 8.172, 6.111], [9.718, 9.318, 7.528], [6.623, 6.518, 8.216], [0.207, 8.788, 2.53], [5.04, 2.069, 9.373], [9.362, 7.197, 1.298], [7.692, 2.504, 2.502], [9.265, 3.422, 6.071], [6.852, 2.731, 6.598], [10.319, 5.793, 10.202], [9.76, 10.243, 0.832], [5.595, 8.454, 9.615], [6.493, 0.201, 10.217], [8.909, 3.785, 9.927], [7.687, 6.284, 2.959], [1.166, 9.015, 0.186], [0.975, 9.396, 6.387], [3.345, 9.341, 6.303], [9.689, 2.075, 8.177], [8.33, 1.677, 0.414], [1.401, 4.054, 10.384], [5.741, 0.968, 3.351], [2.623, 9.157, 2.149], [3.621, 7.905, 8.148], [7.74, 8.617, 8.603], [10.365, 7.714, 5.335], [1.175, 8.344, 8.511], [9.884, 3.821, 3.739], [8.753, 10.708, 9.379], [9.824, 8.259, 9.856], [6.274, 8.273, 2.933], [10.322, 6.344, 3.354], [6.32, 4.257, 10.464], [5.823, 4.173, 8.188], [3.241, 1.532, 4.281], [7.536, 4.072, 4.235], [9.375, 9.937, 5.176], [3.765, 0.727, 2.078], [4.002, 7.488, 5.074], [3.075, 2.398, 0.433], [1.647, 2.461, 8.389], [10.482, 0.915, 6.272], [8.181, 4.606, 7.803], [0.255, 5.298, 5.656], [8.003, 6.35, 10.142], [6.906, 9.853, 4.687], [2.129, 4.489, 6.983], [4.011, 3.13, 2.626], [6.209, 4.29, 2.15], [4.699, 6.067, 9.482]], "W": [[1.38, 3.748, 2.115], [8.634, 4.714, 1.39], [3.559, 3.93, 9.159], [7.684, 8.751, 0.387], [5.564, 5.728, 4.127], [7.37, 2.225, 8.904], [1.216, 6.689, 1.196], [10.675, 2.112, 10.597], [2.391, 0.806, 6.546], [4.4, 5.8, 6.964], [7.946, 1.538, 4.804], [3.87, 7.102, 2.599], [4.263, 9.688, 3.997], [9.945, 0.781, 3.155], [5.625, 2.097, 1.038], [7.567, 10.658, 2.185], [2.77, 5.122, 4.446], [4.076, 2.962, 6.655], [3.342, 7.756, 10.693], [0.566, 0.037, 8.699], [0.024, 4.355, 8.158], [8.688, 8.491, 3.409], [1.949, 6.127, 9.124], [5.111, 9.638, 1.247], [1.442, 10.294, 4.207], [1.48, 0.575, 1.661], [5.703, 8.547, 6.902], [4.269, 10.625, 8.645], [5.935, 6.604, 0.984], [7.768, 0.115, 7.083], [1.892, 7.006, 6.46], [1.155, 2.834, 5.334], [8.658, 5.833, 5.25], [9.779, 6.812, 7.842], [5.16, 0.753, 5.82], [3.781, 4.934, 0.914]]}}, "structure_relaxed_by_dft": {"cubic_cell_side_angstrom": 10.713, "positions_angstrom": {"N": [[8.031, 6.395, 6.988], [10.468, 4.837, 2.174], [4.037, 9.551, 10.206], [2.476, 5.554, 2.435], [0.271, 2.109, 2.007], [2.396, 0.658, 8.547], [4.531, 4.441, 5.3], [2.378, 3.101, 3.74], [0.778, 0.106, 10.706], [10.008, 2.223, 4.817], [5.634, 7.003, 5.754], [5.862, 10.675, 7.476]], "Ni": [[5.58, 2.981, 4.486], [1.735, 7.636, 3.957], [8.052, 8.21, 6.135], [9.712, 9.347, 7.576], [6.596, 6.595, 8.183], [0.187, 8.782, 2.402], [5.028, 2.132, 9.428], [9.344, 7.161, 1.282], [7.682, 2.517, 2.512], [9.263, 3.478, 6.072], [6.891, 2.809, 6.585], [10.283, 5.784, 10.214], [9.767, 10.283, 0.794], [5.601, 8.51, 9.59], [6.519, 0.208, 10.24], [8.937, 3.756, 9.963], [7.707, 6.325, 2.955], [1.212, 8.947, 0.176], [0.948, 9.403, 6.474], [3.315, 9.303, 6.337], [9.65, 2.124, 8.205], [8.34, 1.652, 0.426], [1.366, 4.002, 10.358], [5.725, 0.952, 3.359], [2.618, 9.117, 2.2], [3.648, 7.865, 8.175], [7.753, 8.648, 8.632], [10.371, 7.745, 5.329], [1.172, 8.337, 8.531], [9.92, 3.79, 3.691], [8.764, 0.042, 9.372], [9.848, 8.268, 9.885], [6.281, 8.289, 2.928], [10.279, 6.365, 3.35], [6.417, 4.244, 10.487], [5.775, 4.168, 8.208], [3.108, 1.377, 4.215], [7.574, 4.105, 4.178], [9.374, 10.002, 5.216], [3.822, 0.69, 2.047], [3.907, 7.479, 5.033], [3.085, 2.359, 0.445], [1.577, 2.448, 8.215], [10.513, 0.96, 6.357], [8.17, 4.644, 7.903], [0.265, 5.308, 5.616], [8.002, 6.303, 10.104], [6.899, 9.877, 4.671], [2.125, 4.52, 6.951], [4.034, 3.043, 2.657], [6.166, 4.326, 2.18], [4.692, 6.036, 9.476]], "W": [[1.437, 3.741, 2.075], [8.642, 4.727, 1.421], [3.471, 3.918, 9.084], [7.686, 8.702, 0.412], [5.626, 5.789, 4.227], [7.352, 2.254, 8.893], [1.207, 6.645, 1.24], [10.678, 2.047, 10.643], [2.395, 0.778, 6.524], [4.389, 5.833, 6.945], [7.971, 1.541, 4.806], [3.931, 7.032, 2.581], [4.272, 9.682, 4.005], [9.9, 0.775, 3.115], [5.684, 2.098, 1.048], [7.563, 10.644, 2.169], [2.807, 5.075, 4.459], [4.071, 3.003, 6.631], [3.378, 7.755, 10.706], [0.543, 0.061, 8.757], [0.031, 4.404, 8.125], [8.726, 8.529, 3.443], [1.91, 6.13, 9.173], [5.099, 9.601, 1.229], [1.283, 10.136, 4.239], [1.518, 0.555, 1.721], [5.673, 8.661, 6.874], [4.271, 0.002, 8.674], [5.956, 6.624, 0.927], [7.765, 0.101, 7.091], [1.89, 7.002, 6.464], [1.183, 2.843, 5.308], [8.655, 5.851, 5.259], [9.791, 6.837, 7.874], [5.108, 0.721, 5.829], [3.81, 4.873, 0.899]]}}, "run_times": ["tight r²SCAN relaxation in our DFT code, 5 runs (100 atoms): 30 to 112 s each on 16 vCPUs (AMD EPYC, Intel Xeon).", "r²SCAN relaxations in our DFT code at a strain of each sign, 22 runs (100 atoms): 61 to 251 s each on 16 vCPUs (AMD EPYC, Intel Xeon)."]}